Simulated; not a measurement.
{"formula": "HfC", "space_group": "Fm-3m", "property": "phonon-limited electrical resistivity", "method": {"name": "Harmonic phonons and their coupling to the electrons by linear response in r²SCAN, without spin–orbit coupling, and then the Boltzmann equation, whose result our own script scales to the converged plasma energy", "program": "dft", "known_error": "In our tests it gave 0.35 to 1.6 times the measured resistivities of 37 compounds, and typically 0.85 times."}, "notes": ["The mesh of phonons stands for a supercell 13 Å wide. The electrons' smearing of 0.4 eV, with which the phonons were calculated, can hide a weak charge-density wave. For the sums over the Fermi surface, the phonons and their coupling were interpolated onto a much denser mesh.", "In our tests on 20 superconductors, λ in r²SCAN was typically 1.5 times the value inferred from experiment."], "caution": "Some of these results are doubtful; see the notes after them.", "structure": {"cell": {"a": 4.641}, "sites": [["Hf", "4a", 0, 0, 0], ["C", "4b", 0.5, 0.5, 0.5]], "relaxed_in": "r²SCAN", "starting_structure": "a calculated one from the Materials Project"}, "values": {"resistivity_300K_microohm_cm": 13, "resistivity_rise_300K_percent_per_K": 0.51, "resistivity_77K_microohm_cm": 0.96, "resistivity_of_8nm_wire_along_best_of_three_axes_300K_microohm_cm": null, "current_weighted_mean_free_path_300K_nm": 25, "drude_lifetime_300K_fs": 28, "electronic_thermal_conductivity_by_wiedemann_franz_300K_W_per_m_K": 56, "plasma_energy_eV": 3.7, "root_mean_square_fermi_speed_1e6_m_per_s": 0.74, "states_of_both_spins_at_fermi_level_per_eV_per_atom": 0.12, "electron_phonon_coupling_lambda": 0.19, "transport_electron_phonon_coupling": 0.21, "phonon_energy_below_which_half_of_the_transport_coupling_lies_meV": 58, "phonon_energy_below_which_half_of_the_resistivity_at_77K_lies_meV": 17}, "measured": ["The measured resistivity is 37 μΩ cm, at an unstated temperature, on a bulk sample (quoted by Magnuson et al., arXiv:2112.14099, 2021).", "A measured resistivity includes scattering by defects, and in a magnet by spins.", "Measured: resistivity 40 μΩ cm (ceramic).", "Measured: resistivity 37 μΩ cm (cubic (A1))."], "ground_state": {"method": "r²SCAN", "program": "dft", "energy_above_hull_meV_per_atom": 0, "magnetic_order": "none"}, "notes_on_the_results": {"notes": ["In μΩ cm, the resistivity is 1207 times the transport coupling, λ_tr, over the square of the plasma energy in eV, times 0.74 for how fully 300 K excites the phonons, and times 0.93 for the rest: the current favours the states that scatter least, and the bands change within kT of the Fermi level. The rise with temperature and the value at 77 K are by Ziman's formula, which at 77 K lay 10 to 80% above the full Boltzmann equation in our tests.", "A square wire 8 nm wide along an edge of the cubic cell would have 35.2 μΩ cm, if its walls scatter every electron diffusely. That isn't converged, so it isn't among the values.", "The mean free path isn't scaled to the converged plasma energy, and its convergence with the mesh for the Fermi surface wasn't checked. With an eighth of the points on the mesh for the Fermi surface, the resistivity comes out within 1%, and the wire's differs by 33%. The full mesh's density of states is within 3% of the converged one. The phonons' own mesh wasn't refined."]}, "run_times": {"this_property": ["r²SCAN single point (2 atoms, 7×7×7 k-mesh): 3 s on 4 vCPUs (Intel Xeon 6975P-C).", "r²SCAN relaxation, 2 runs (2 atoms): 4 s (20×20×20 k-mesh, 2 steps) and 6 s (15×15×15 k-mesh, 4 steps) on 4 vCPUs (Intel Xeon).", "r²SCAN DFPT electron–phonon coupling with its ground state, Boltzmann resistivity and Eliashberg equations (2 atoms, 12×12×12 k-mesh, 4×4×4 q-mesh, 30×30×30 fine k- and q-mesh): 5.2 min on 16 vCPUs (AMD EPYC).", "Together these used 84 vCPU-minutes."]}}